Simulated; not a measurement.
{"formula": "MgHfIn2", "space_group": "P4/mmm", "property": "electric field gradients and quadrupole couplings", "method": {"name": "r²SCAN", "program": "dft", "known_error": "In our tests on 74 crystals, 83 quadrupole couplings of various elements lay typically 10% from the measured ones, and within 25% four times in five, though small ones can be far off."}, "notes": ["The gradients are for atoms at rest. Vzz is the tensor's principal value of largest size. A coupling is the size of eQVzz/h, for the isotope's tabulated quadrupole moment Q (Stone, IAEA, INDC(NDS)-0833, 2021).", "Spin–orbit coupling is left out, which can move the gradients at and beside Hf and In. In our tests it moved some heavy elements' by next to nothing, and Bi's in Bi₂Se₃ by over half."], "caution": "Some of these results are doubtful; see the notes after them.", "structure": {"cell": {"a": 4.438, "c": 4.291}, "sites": [["Mg", "1a", 0, 0, 0], ["Hf", "1c", 0.5, 0.5, 0], ["In", "2e", 0, 0.5, 0.5]], "relaxed_in": "r²SCAN", "starting_structure": "a calculated one from the Alexandria database"}, "values": {"sites": {"Mg": {"Vzz_1e21_V_per_m2": 1.55, "asymmetry": 0.0, "isotope": "25Mg", "quadrupole_coupling_size_MHz": 7.44, "highest_NQR_line_MHz": 2.23}, "Hf": {"Vzz_1e21_V_per_m2": null}, "In": {"Vzz_1e21_V_per_m2": 13.4, "asymmetry": 0.76, "Vzz_axis": "at right angles to c", "isotope": "115In", "quadrupole_coupling_size_MHz": 250, "highest_NQR_line_MHz": 39.6}}}, "ground_state": {"method": "r²SCAN", "program": "dft", "energy_above_hull_meV_per_atom": 6, "magnetic_order": "none"}, "notes_on_the_results": {"notes": ["In 10²¹ V/m², Vzz comes out as +0.37 (asymmetry 0.00) at Hf. That isn't given as a value, since it changes much with the k-points.", "By Löwdin's projections, In's p orbital along the axis of Vzz holds 0.74 electrons, and the two across it 0.92 each on average. These counts move charge from anions to cations, so they compare only between sites with like neighbours, and to about 0.03 electron. In our tests an imbalance of under 0.2 electron followed the gradient poorly.", "At Mg, a coarser mesh of k-points may change the gradient by up to a quarter, or by 0.04 × 10²¹ V/m² where it is small."]}, "run_times": {"this_property": ["r²SCAN single point with electric field gradients (4 atoms, 11,664 k-points): 20 s on 16 vCPUs (AMD EPYC).", "r²SCAN single point with electric field gradients (4 atoms, 4,394 k-points): 26 s on 4 vCPUs (AMD EPYC).", "r²SCAN single point (4 atoms, 2,420 k-points): 25 s on 4 vCPUs (AMD EPYC).", "Together these used 8.7 vCPU-minutes."]}}